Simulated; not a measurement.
{"formula": "Pd5Ga3", "space_group": "Pbam", "property": "surface energy and work function", "of": {"face": "(0 1 0)", "terminations": ["half a plane of Ga, with Pd at 0.90 Å beneath it as cut", "half a plane of Ga, with Pd at 0.44 Å beneath it as cut"]}, "method": {"name": "r²SCAN on a slab", "program": "dft", "known_error": "In our r²SCAN tests, work functions were 0.2 eV too low on average and up to 0.7 (37 faces of 16 crystals), and five elements' mean surface energies within 21% of measurement; compounds' are untested."}, "notes": ["The surface stress is rough: in our test on one face of a metal, it went from 0.8 to 1.9 N/m with the mesh and the thickness.", "The cut leaves half of one plane on each side, and a face that ends in a whole plane can have very different values.", "The cut breaks 31.8 Pd–Ga (2.51 to 2.96 Å) and 22.7 Pd–Pd (2.88 to 2.91 Å) bonds per nm², for the two new faces together.", "The slab's two sides differ, so its energy and stress are their means, and any pair of numbers is in the order of the terminations.", "The slab is bare and stoichiometric. A learned potential (PET-OMat) chose its cut and starting positions, from which r²SCAN relaxed it, with its middle held. A reconstruction may have been missed, and no other thickness was tried."], "caution": "The crystal's structure or ground state is in some doubt; see the notes after the results.", "structure": {"cell": {"a": 5.463, "b": 10.586, "c": 4.029}, "sites": [["Pd", "2a", 0, 0, 0], ["Pd", "4g", 0.0987, 0.2688, 0], ["Pd", "4h", 0.1878, 0.6046, 0.5], ["Ga", "2c", 0, 0.5, 0], ["Ga", "4h", 0.1514, 0.8541, 0.5]], "relaxed_in": "r²SCAN", "starting_structure": "a calculated one from the Materials Project", "slab": {"atoms": 32, "thickness_A": 10.6, "surface_cell": {"a": 6.79, "b": 6.79, "gamma": 72.8}}}, "values": {"mean_surface_energy_J_per_m2": 1.43, "work_function_eV": [4.64, 4.65], "mean_tensile_surface_stress_averaged_over_directions_N_per_m": 1.0, "outer_atoms_move_out_from_slab_middle_A": [{"Ga": -0.22}, {"Ga": -0.31}]}, "ground_state": {"method": "r²SCAN", "program": "dft", "energy_above_hull_meV_per_atom": 13, "magnetic_order": "none"}, "notes_on_the_results": {"notes": ["Another cut of this face gives 1.44 J/m², as the mean of its two sides.", "Another cut of this face gives 1.42 J/m², as the mean of its two sides.", "Another cut of this face gives 1.48 J/m².", "The remaining notes are on the crystal's structure and ground state.", "Learned potentials relaxed some other structures of this formula and put them higher, and DFT didn't calculate them, so one may still be lower."]}, "run_times": {"this_property": ["The learned potential PET-OMat, first guess at the structure, which DFT may not use (16 atoms): 11 s on 4 vCPUs (Intel Xeon).", "The learned potential PET-OMat, screening and relaxations of candidate slabs, 3 runs (at most 112 atoms): from 50 s (1 face) to 3.0 min (14 faces) on 16 vCPUs (AMD EPYC), summing to 4.8 min.", "r²SCAN relaxation in a fixed cell, 6 runs (cell with vacuum): from 27 s (16 atoms, 63 k-points, 4 steps) to 4.0 min (80 atoms, 16 k-points, 5 steps) on 16 vCPUs (Intel Xeon), summing to 11 min.", "r²SCAN single point, 11 runs: from 29 s (16 atoms, 140 k-points, cell with vacuum) to 4.4 min (80 atoms, 36 k-points, cell with vacuum) on 16 vCPUs (Intel Xeon), summing to 14 min.", "Together these used 7.9 vCPU-hours.", "These runs were for 6 cuts of its faces together."]}}